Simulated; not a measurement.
{"formula": "Ni3Cr2Ti(PO4)6", "space_group": "R3", "property": "orbital make-up of the electronic states", "method": {"name": "r²SCAN+U (U = 2.4 eV on Ni, 1 eV on Cr and 1.4 eV on Ti), with Löwdin's projections of the states", "program": "our DFT code", "known_error": "In our tests on eleven compounds of Cr to Ni, VASP's U, which acts on other orbitals than our DFT code's, gave the d states 1 to 9 points more of the valence edge, in one made the lowest empty state another band's, and moved the d states' centre up by up to 0.4 eV and the anion's p down by up to 0.6 in the five where those were compared, while another choice of orbitals often changes a share by 10 to 60% of itself."}, "notes": ["Our DFT code projects the states on free atoms' orbitals, made orthogonal by Löwdin's method, and our own script averages over energy, so counts and shares are approximate.", "A shell's centre is the mean energy of the middle 80% of its filled states, over all its element's atoms, and its marks are the means around their 10% and 90% points. Its count includes its share of the bonds, so a formally empty shell has one too.", "What a shell has below the lowest energy that is counted, as in the 2s bands of N, O and F, is left out, so its count can be short.", "Energies are from the Fermi level, and states are counted down to −12 eV. A shell may have gaps between its marks, so its centre is a mean and needn't be a level. Weight in a distant band can pull a mark far out, and the centre too.", "The U lowers the filled states of the shell that it acts on and raises the empty ones, so these figures depend on its size.", "Densities of states are of both spins, and are converged to about 5%, except beside narrow peaks and in dips. Those at the Fermi level are averaged over about 0.1 eV, so beside a steep edge they take in its tail.", "The rest of the states lies in shells that aren't named, such as most elements' outer s, or in no orbital, as between the atoms. Most metals' empty p shells aren't projected on, so their neighbours' counts and shares take in part of that weight.", "The remaining notes are on the crystal's structure and ground state.", "r²SCAN+U can choose the wrong magnetic order, or give one to a crystal that really has none."], "caution": "The crystal's structure or ground state is in some doubt; see the notes after the results.", "values": {"filled_shells": {"Ni 3d": {"electrons_per_atom": 8.1, "centre_eV": -2.78, "lower_mark_eV": -5.7, "upper_mark_eV": -0.9}, "Cr 3d": {"electrons_per_atom": 4.0, "centre_eV": -2.87, "lower_mark_eV": -6.4, "upper_mark_eV": -1.0}, "Ti 3d": {"electrons_per_atom": 1.9, "centre_eV": -4.57, "lower_mark_eV": -7.9, "upper_mark_eV": -1.5}, "P 3p": {"electrons_per_atom": 1.0, "centre_eV": -5.66, "lower_mark_eV": -7.2, "upper_mark_eV": -2.4}, "O 2p": {"electrons_per_atom": 5.0, "centre_eV": -3.51, "lower_mark_eV": -7.2, "upper_mark_eV": -0.8}}, "states_at_the_fermi_level_per_eV_per_atom": 0.24, "mean_states_per_eV_per_atom_in_ranges_from_the_fermi_level": {"−1.5 to 0 eV": 0.67, "−0.3 to 0 eV": 0.18, "0 to 0.3 eV": 0.19, "0 to 1.5 eV": 0.038}, "shares_at_the_fermi_level_percent": {"O 2p": 79, "Ni 3d": 15, "Cr 3d": 2, "P 3p": 1, "the rest": 2}, "states_at_the_fermi_level_per_eV_per_atom_of_its_element": {"Ni 3d": 0.44, "Cr 3d": 0.096, "Ti 3d": 0.017, "P 3p": 0.01, "O 2p": 0.28}}, "structure": {"cell": {"a": 8.531, "c": 19.931}, "sites": [["Ni", "3a", 0, 0, 0], ["Ni", "3a", 0, 0, 0.2168], ["Ni", "3a", 0, 0, 0.501], ["Cr", "3a", 0, 0, 0.36], ["Cr", "3a", 0, 0, 0.8578], ["Ti", "3a", 0, 0, 0.7112], ["P", "9b", 0.0006, 0.7019, 0.1078], ["P", "9b", 0.0345, 0.3652, 0.2728], ["O", "9b", 0.0094, 0.8365, 0.7852], ["O", "9b", 0.0023, 0.1753, 0.2909], ["O", "9b", 0.0073, 0.8008, 0.1715], ["O", "9b", 0.0176, 0.1991, 0.6673], ["O", "9b", 0.1516, 0.4467, 0.2117], ["O", "9b", 0.1401, 0.6807, 0.7127], ["O", "9b", 0.1608, 0.6668, 0.0959], ["O", "9b", 0.1686, 0.4838, 0.5929]], "relaxed_in": "r²SCAN+U (U = 2.4 eV on Ni, 1 eV on Cr and 1.4 eV on Ti)", "starting_structure": "a calculated one from the Materials Project"}, "ground_state": {"method": "r²SCAN+U", "program": "our DFT code", "energy_above_hull_meV_per_atom": 120, "magnetic_order": "ferrimagnetic", "kind_of_order_is_decided_in_this_method": false}, "notes_on_the_results": {"notes": ["Within 1.5 eV of the Fermi level the density of states, per eV and atom and averaged over about 0.1 eV, is highest (0.97) at −0.90 eV. It stays above half of that from −1.93 to −0.38 eV, which reaches beyond those 1.5 eV. Within 1.5 eV of the Fermi level it is lowest (0.000) at +1.30 eV.", "The remaining notes are on the crystal's structure and ground state.", "The magnetic order is undecided, since the lowest states are too close to rank with confidence.", "The electrons with a U may settle in several states, and this is the lowest that a search found in this cell.", "The ground state's Fermi level lies about 0.2 eV below a gap of about 2.2 eV, with 2 holes between them for every 36 atoms.", "The crystal comes out as a metal with its U, which suits insulators: a U favours moments, and an order of charges or orbitals that would open a gap can be missed."]}, "run_times": {"this_property": ["Our DFT code, r²SCAN+U single point with density of states (36 atoms, 5×5×5 k-mesh, 10×10×10 k-mesh for the density of states, spin-polarised): 17 min on 16 vCPUs (Intel Xeon)."]}}